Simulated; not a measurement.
{"series": "Ions by the loss of OEt from MCl3(OEt), in the gas", "what_changes": "the central atom, M", "about": "These values are gathered from the members' own records, and the series may have further members that aren't given here. A pair of members is compared in the methods that have both. The methods disagree on it if two put it in opposite orders, each by more than any stated margin, and it's otherwise too close to tell if one is within that margin. Signs are counted likewise. A percentage is null where the mean size is within the margin. Agreement between methods doesn't show that they're right.", "quantities": [{"quantity": "the threshold at 0 K of dissociative attachment, with the electron on what is lost, in eV", "methods_and_checks": ["A threshold is the least energy that an electron has to bring for the parts at rest, with no barrier or resonance calculated, and a negative one means that the step gives out energy. Single points in PySCF, in a triple-zeta basis with diffuse functions (quadruple zeta for CCSD(T)), on ωB97X-D3(BJ) structures, with a shared spin–orbit shift and, unless the value is vertical, zero-point energy. A member may never have been made. Each ion has the lowest form that any start reached. Other isomers weren't searched for, and may lie lower. Thresholds of attachment aren't checked against measurements."], "members": [{"member": "e⁻ + TiCl3(OEt) → TiCl3 + OEt⁻", "note": "ωB97M-V is 0.42 eV from CCSD(T) for this value, so the main value is unsure.", "ωB97M-V": 2.28, "PBE0-D3(BJ)": 2.43, "r²SCAN-D4": 2.67, "B2GP-PLYP-D3(BJ)": 2.71, "CCSD(T)": 2.7}, {"member": "e⁻ + ZrCl3(OEt) → ZrCl3 + OEt⁻", "ωB97M-V": 3.39, "PBE0-D3(BJ)": 3.37, "r²SCAN-D4": 3.33, "B2GP-PLYP-D3(BJ)": 3.53, "CCSD(T)": 3.49}, {"member": "e⁻ + HfCl3(OEt) → HfCl3 + OEt⁻", "ωB97M-V": 3.79, "PBE0-D3(BJ)": 3.72, "r²SCAN-D4": 3.69, "B2GP-PLYP-D3(BJ)": 3.89, "CCSD(T)": 3.81}, {"member": "e⁻ + VCl3(OEt) → VCl3 + OEt⁻", "note": "ωB97M-V is 0.43 eV from CCSD(T) for this value, so the main value is unsure. CCSD(T) is unsure, since its triples move it by 0.66 eV for this value.", "ωB97M-V": 1.53, "PBE0-D3(BJ)": 1.67, "r²SCAN-D4": 2.01, "B2GP-PLYP-D3(BJ)": 2.05, "CCSD(T)": 1.96}, {"member": "e⁻ + TaCl3(OEt) → TaCl3 + OEt⁻", "note": "The methods disagree on the spin of TaCl3: the triplet is lower in PBE0-D3(BJ), by up to 0.03 eV. The relaxed TaCl3 is taken as the singlet in every method. In ωB97M-V, TaCl3 is a mixture of spins (⟨S²⟩ is 0.43, against 0.00 for a pure singlet), and no energy is corrected for that.", "ωB97M-V": 2.87, "PBE0-D3(BJ)": 2.99, "r²SCAN-D4": 2.95, "B2GP-PLYP-D3(BJ)": 3.06, "CCSD(T)": 2.9}, {"member": "e⁻ + MoCl3(OEt) → MoCl3 + OEt⁻", "ωB97M-V": 1.65, "PBE0-D3(BJ)": 1.73, "r²SCAN-D4": 1.85, "B2GP-PLYP-D3(BJ)": 1.88, "CCSD(T)": 1.73}, {"member": "e⁻ + GeCl3(OEt) → GeCl3 + OEt⁻", "ωB97M-V": 2.03, "PBE0-D3(BJ)": 1.94, "r²SCAN-D4": 1.86, "B2GP-PLYP-D3(BJ)": 2.12, "CCSD(T)": 2.19}, {"member": "e⁻ + SnCl3(OEt) → SnCl3 + OEt⁻", "ωB97M-V": 1.48, "PBE0-D3(BJ)": 1.38, "r²SCAN-D4": 1.3, "B2GP-PLYP-D3(BJ)": 1.5, "CCSD(T)": 1.59}], "agreement": {"margin": 0.05, "all methods": {"on_each_member's_sign": {"agree": 8, "disagree": 0}, "on_each_pair's_order": {"agree": 24, "disagree": 2, "too_close_to_tell": 2}}, "PBE0-D3(BJ) against ωB97M-V": {"on_each_member's_sign": {"agree": 8, "disagree": 0}, "on_each_pair's_order": {"agree": 27, "disagree": 0, "too_close_to_tell": 1}, "mean_difference": 0.0263, "mean_absolute_difference_as_percent_of_the_mean_size": 4.0, "mean_absolute_difference_in_changes_between_members_as_percent_of_their_mean_size": 12.2}, "r²SCAN-D4 against ωB97M-V": {"on_each_member's_sign": {"agree": 8, "disagree": 0}, "on_each_pair's_order": {"agree": 24, "disagree": 2, "too_close_to_tell": 2}, "mean_difference": 0.08, "mean_absolute_difference_as_percent_of_the_mean_size": 8.7, "mean_absolute_difference_in_changes_between_members_as_percent_of_their_mean_size": 28.8}, "B2GP-PLYP-D3(BJ) against ωB97M-V": {"on_each_member's_sign": {"agree": 8, "disagree": 0}, "on_each_pair's_order": {"agree": 26, "disagree": 1, "too_close_to_tell": 1}, "mean_difference": 0.215, "mean_absolute_difference_as_percent_of_the_mean_size": 9.0, "mean_absolute_difference_in_changes_between_members_as_percent_of_their_mean_size": 19.2}, "CCSD(T) against ωB97M-V": {"on_each_member's_sign": {"agree": 8, "disagree": 0}, "on_each_pair's_order": {"agree": 26, "disagree": 1, "too_close_to_tell": 1}, "mean_difference": 0.169, "mean_absolute_difference_as_percent_of_the_mean_size": 7.1, "mean_absolute_difference_in_changes_between_members_as_percent_of_their_mean_size": 17.3}}}, {"quantity": "the threshold at 0 K of dissociative ionisation, in eV", "methods_and_checks": ["A threshold is the least energy that an electron has to bring for the parts at rest, with no barrier or resonance calculated, and a negative one means that the step gives out energy. Single points in PySCF, in a triple-zeta basis with diffuse functions (quadruple zeta for CCSD(T)), on ωB97X-D3(BJ) structures, with a shared spin–orbit shift and, unless the value is vertical, zero-point energy. A member may never have been made. Each ion has the lowest form that any start reached. Other isomers weren't searched for, and may lie lower. The check that follows covers only the members that are marked as within it. On 16 measured thresholds of dissociative ionisation (of halomethanes, three hydrides and three carbonyls), ωB97M-V is off by a mean of 0.25 eV (2.1%), which passes the limit of 3% that was set beforehand, as do its trends."], "members": [{"member": "e⁻ + TiCl3(OEt) → TiCl3⁺ + OEt + 2 e⁻", "note": "OEt keeps 1 imaginary mode, of up to 64i cm⁻¹, which pushing the atoms that way didn't remove.", "ωB97M-V": 13.0, "PBE0-D3(BJ)": 12.87, "r²SCAN-D4": 12.84, "B2GP-PLYP-D3(BJ)": 13.08, "CCSD(T)": 13.21}, {"member": "e⁻ + ZrCl3(OEt) → ZrCl3⁺ + OEt + 2 e⁻", "note": "OEt keeps 1 imaginary mode, of up to 64i cm⁻¹, which pushing the atoms that way didn't remove.", "ωB97M-V": 12.83, "PBE0-D3(BJ)": 12.64, "r²SCAN-D4": 12.6, "B2GP-PLYP-D3(BJ)": 12.96, "CCSD(T)": 13.03}, {"member": "e⁻ + HfCl3(OEt) → HfCl3⁺ + OEt + 2 e⁻", "note": "OEt keeps 1 imaginary mode, of up to 64i cm⁻¹, which pushing the atoms that way didn't remove.", "ωB97M-V": 13.12, "PBE0-D3(BJ)": 12.93, "r²SCAN-D4": 12.96, "B2GP-PLYP-D3(BJ)": 13.25, "CCSD(T)": 13.27}, {"member": "e⁻ + TaCl3(OEt) → TaCl3⁺ + OEt + 2 e⁻", "note": "OEt keeps 1 imaginary mode, of up to 64i cm⁻¹, which pushing the atoms that way didn't remove.", "ωB97M-V": 12.11, "PBE0-D3(BJ)": 11.96, "r²SCAN-D4": 11.93, "B2GP-PLYP-D3(BJ)": 12.17, "CCSD(T)": 12.15}, {"member": "e⁻ + MoCl3(OEt) → MoCl3⁺ + OEt + 2 e⁻", "note": "OEt keeps 1 imaginary mode, of up to 64i cm⁻¹, which pushing the atoms that way didn't remove.", "ωB97M-V": 12.3, "PBE0-D3(BJ)": 12.16, "r²SCAN-D4": 12.12, "B2GP-PLYP-D3(BJ)": 12.34, "CCSD(T)": 12.37}, {"member": "e⁻ + GeCl3(OEt) → GeCl3⁺ + OEt + 2 e⁻", "note": "OEt keeps 1 imaginary mode, of up to 64i cm⁻¹, which pushing the atoms that way didn't remove.", "ωB97M-V": 12.07, "PBE0-D3(BJ)": 11.93, "r²SCAN-D4": 11.95, "B2GP-PLYP-D3(BJ)": 12.19, "CCSD(T)": 12.29}, {"member": "e⁻ + SnCl3(OEt) → SnCl3⁺ + OEt + 2 e⁻", "note": "OEt keeps 1 imaginary mode, of up to 64i cm⁻¹, which pushing the atoms that way didn't remove.", "ωB97M-V": 11.7, "PBE0-D3(BJ)": 11.53, "r²SCAN-D4": 11.58, "B2GP-PLYP-D3(BJ)": 11.79, "CCSD(T)": 11.89}], "agreement": {"margin": 0.05, "all methods": {"on_each_member's_sign": {"agree": 7, "disagree": 0}, "on_each_pair's_order": {"agree": 20, "disagree": 0, "too_close_to_tell": 1}}, "PBE0-D3(BJ) against ωB97M-V": {"on_each_member's_sign": {"agree": 7, "disagree": 0}, "on_each_pair's_order": {"agree": 20, "disagree": 0, "too_close_to_tell": 1}, "mean_difference": -0.159, "mean_absolute_difference_as_percent_of_the_mean_size": 1.3, "mean_absolute_difference_in_changes_between_members_as_percent_of_their_mean_size": 4.5}, "r²SCAN-D4 against ωB97M-V": {"on_each_member's_sign": {"agree": 7, "disagree": 0}, "on_each_pair's_order": {"agree": 20, "disagree": 0, "too_close_to_tell": 1}, "mean_difference": -0.164, "mean_absolute_difference_as_percent_of_the_mean_size": 1.3, "mean_absolute_difference_in_changes_between_members_as_percent_of_their_mean_size": 6.9}, "B2GP-PLYP-D3(BJ) against ωB97M-V": {"on_each_member's_sign": {"agree": 7, "disagree": 0}, "on_each_pair's_order": {"agree": 20, "disagree": 0, "too_close_to_tell": 1}, "mean_difference": 0.0929, "mean_absolute_difference_as_percent_of_the_mean_size": 0.7, "mean_absolute_difference_in_changes_between_members_as_percent_of_their_mean_size": 6.6}, "CCSD(T) against ωB97M-V": {"on_each_member's_sign": {"agree": 7, "disagree": 0}, "on_each_pair's_order": {"agree": 20, "disagree": 0, "too_close_to_tell": 1}, "mean_difference": 0.154, "mean_absolute_difference_as_percent_of_the_mean_size": 1.2, "mean_absolute_difference_in_changes_between_members_as_percent_of_their_mean_size": 12.7}}}, {"quantity": "the threshold at 0 K of dissociative attachment, with the electron on what remains, in eV", "methods_and_checks": ["A threshold is the least energy that an electron has to bring for the parts at rest, with no barrier or resonance calculated, and a negative one means that the step gives out energy. Single points in PySCF, in a triple-zeta basis with diffuse functions (quadruple zeta for CCSD(T)), on ωB97X-D3(BJ) structures, with a shared spin–orbit shift and, unless the value is vertical, zero-point energy. A member may never have been made. Each ion has the lowest form that any start reached. Other isomers weren't searched for, and may lie lower. Thresholds of attachment aren't checked against measurements."], "members": [{"member": "e⁻ + TiCl3(OEt) → TiCl3⁻ + OEt", "note": "ωB97M-V is 0.75 eV from CCSD(T) for this value, so the main value is unsure. CCSD(T) is unsure, since its triples move it by 0.98 eV for this value. Its own record has more doubts.", "ωB97M-V": 1.65, "PBE0-D3(BJ)": 1.85, "r²SCAN-D4": 2.33, "B2GP-PLYP-D3(BJ)": 2.32, "CCSD(T)": 2.4}, {"member": "e⁻ + ZrCl3(OEt) → ZrCl3⁻ + OEt", "note": "The methods disagree on the spin of ZrCl3⁻: the triplet is lower in PBE0-D3(BJ), by up to 0.02 eV. The relaxed ZrCl3⁻ is taken as the singlet in every method. In the reference determinant of B2GP-PLYP-D3(BJ), ZrCl3⁻ is a mixture of spins (⟨S²⟩ is 0.62, against 0.00 for a pure singlet), which makes B2GP-PLYP-D3(BJ) less sure. Its own record has more doubts.", "ωB97M-V": 3.52, "PBE0-D3(BJ)": 3.54, "r²SCAN-D4": 3.54, "B2GP-PLYP-D3(BJ)": 3.84, "CCSD(T)": 3.69}, {"member": "e⁻ + HfCl3(OEt) → HfCl3⁻ + OEt", "note": "OEt keeps 1 imaginary mode, of up to 64i cm⁻¹, which pushing the atoms that way didn't remove.", "ωB97M-V": 4.0, "PBE0-D3(BJ)": 3.98, "r²SCAN-D4": 4.08, "B2GP-PLYP-D3(BJ)": 4.17, "CCSD(T)": 4.02}, {"member": "e⁻ + TaCl3(OEt) → TaCl3⁻ + OEt", "note": "The doublet of TaCl3⁻ lies too close to its quartet to be sure of its spin. OEt keeps 1 imaginary mode, of up to 64i cm⁻¹, which pushing the atoms that way didn't remove.", "ωB97M-V": 3.15, "PBE0-D3(BJ)": 3.03, "r²SCAN-D4": 3.16, "B2GP-PLYP-D3(BJ)": 3.43, "CCSD(T)": 3.25}, {"member": "e⁻ + MoCl3(OEt) → MoCl3⁻ + OEt", "note": "CCSD(T) is unsure, since its triples move it by 0.62 eV for this value. OEt keeps 1 imaginary mode, of up to 64i cm⁻¹, which pushing the atoms that way didn't remove.", "ωB97M-V": 0.68, "PBE0-D3(BJ)": 0.79, "r²SCAN-D4": 1.04, "B2GP-PLYP-D3(BJ)": 1.09, "CCSD(T)": 0.9}, {"member": "e⁻ + GeCl3(OEt) → GeCl3⁻ + OEt", "note": "OEt keeps 1 imaginary mode, of up to 64i cm⁻¹, which pushing the atoms that way didn't remove.", "ωB97M-V": -0.3, "PBE0-D3(BJ)": -0.34, "r²SCAN-D4": -0.36, "B2GP-PLYP-D3(BJ)": -0.08, "CCSD(T)": 0.0}, {"member": "e⁻ + SnCl3(OEt) → SnCl3⁻ + OEt", "note": "OEt keeps 1 imaginary mode, of up to 64i cm⁻¹, which pushing the atoms that way didn't remove.", "ωB97M-V": -1.06, "PBE0-D3(BJ)": -1.15, "r²SCAN-D4": -1.18, "B2GP-PLYP-D3(BJ)": -1.02, "CCSD(T)": -0.88}], "agreement": {"margin": 0.05, "all methods": {"on_each_member's_sign": {"agree": 6, "disagree": 0, "too_close_to_tell": 1}, "on_each_pair's_order": {"agree": 21, "disagree": 0}}, "PBE0-D3(BJ) against ωB97M-V": {"on_each_member's_sign": {"agree": 7, "disagree": 0}, "on_each_pair's_order": {"agree": 21, "disagree": 0}, "mean_difference": 0.00857, "mean_absolute_difference_as_percent_of_the_mean_size": 4.2, "mean_absolute_difference_in_changes_between_members_as_percent_of_their_mean_size": 5.6}, "r²SCAN-D4 against ωB97M-V": {"on_each_member's_sign": {"agree": 7, "disagree": 0}, "on_each_pair's_order": {"agree": 21, "disagree": 0}, "mean_difference": 0.139, "mean_absolute_difference_as_percent_of_the_mean_size": 9.3, "mean_absolute_difference_in_changes_between_members_as_percent_of_their_mean_size": 13.1}, "B2GP-PLYP-D3(BJ) against ωB97M-V": {"on_each_member's_sign": {"agree": 7, "disagree": 0}, "on_each_pair's_order": {"agree": 21, "disagree": 0}, "mean_difference": 0.301, "mean_absolute_difference_as_percent_of_the_mean_size": 14.7, "mean_absolute_difference_in_changes_between_members_as_percent_of_their_mean_size": 9.8}, "CCSD(T) against ωB97M-V": {"on_each_member's_sign": {"agree": 6, "disagree": 0, "too_close_to_tell": 1}, "on_each_pair's_order": {"agree": 21, "disagree": 0}, "mean_difference": 0.249, "mean_absolute_difference_as_percent_of_the_mean_size": 12.1, "mean_absolute_difference_in_changes_between_members_as_percent_of_their_mean_size": 10.4}}}]}